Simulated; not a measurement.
{"formula": "Y5Se7", "space_group": "C2/m", "property": "orbital make-up of the electronic states", "method": {"name": "r²SCAN+rVV10, with Löwdin's projections of the states", "program": "our DFT code", "known_error": "In our tests on 61 crystals, our DFT code and VASP agreed within 0.05 eV on a centre and 1 point on a share nine times in ten, but another choice of orbitals often changes a share by 10 to 60% of itself, and typically moves a centre by 0.1 eV, or by 0.3 for an early metal's d and 0.7 for a metal's p."}, "notes": ["Our DFT code projects the states on free atoms' orbitals, made orthogonal by Löwdin's method, and our own script averages over energy, so counts and shares are approximate.", "A shell's centre is the mean energy of the middle 80% of its filled states, over all its element's atoms, and its marks are the means around their 10% and 90% points. Its count includes its share of the bonds, so a formally empty shell has one too.", "Energies are from the Fermi level, and states are counted down to −17 eV. A shell may have gaps between its marks, so its centre is a mean and needn't be a level. Weight in a distant band can pull a mark far out, and the centre too.", "Densities of states are of both spins, and are converged to about 5%, except beside narrow peaks and in dips. Those at the Fermi level are averaged over about 0.1 eV, so beside a steep edge they take in its tail.", "The rest of the states lies in shells that aren't named, such as most elements' outer s, or in no orbital, as between the atoms. Most metals' empty p shells aren't projected on, so their neighbours' counts and shares take in part of that weight.", "The d shell of Y is wide enough to take in part of the neighbours' states, so its weight in the filled states and at the Fermi level can be too high.", "These states are calculated without spin–orbit coupling, which would split Se 4p."], "values": {"filled_shells": {"Y 4d": {"electrons_per_atom": 1.8, "centre_eV": null, "lower_mark_eV": null, "upper_mark_eV": -1.8}, "Se 4p": {"electrons_per_atom": 4.7, "centre_eV": -4.19, "lower_mark_eV": -5.6, "upper_mark_eV": -2.8}}, "states_at_the_fermi_level_per_eV_per_atom": 0.13, "mean_states_per_eV_per_atom_in_ranges_from_the_fermi_level": {"−1.5 to 0 eV": 0.056, "−0.3 to 0 eV": 0.12, "0 to 0.3 eV": 0.26, "0 to 1.5 eV": 0.59}, "shares_at_the_fermi_level_percent": {"Y 4d": 85, "Se 4p": 10, "the rest": 5}, "states_at_the_fermi_level_per_eV_per_atom_of_its_element": {"Y 4d": 0.27, "Se 4p": 0.023}}, "structure": {"cell": {"a": 13.308, "b": 3.951, "c": 12.12, "beta": 104.56}, "sites": [["Y", "2a", 0, 0, 0], ["Y", "4i", 0.1129, 0, 0.4221], ["Y", "4i", 0.3001, 0, 0.1875], ["Se", "2d", 0, 0.5, 0.5], ["Se", "4i", 0.0397, 0, 0.7846], ["Se", "4i", 0.2584, 0, 0.6477], ["Se", "4i", 0.3405, 0, 0.9491]], "relaxed_in": "r²SCAN+rVV10", "starting_structure": "a calculated one, made by putting other elements into a structure from the Materials Project or the Crystallography Open Database and relaxing it with the learned potential PET-OMat"}, "ground_state": {"method": "r²SCAN+rVV10", "program": "our DFT code", "energy_above_hull_meV_per_atom": 5, "magnetic_order": "none"}, "notes_on_the_results": {"notes": ["Part of Y 4d lies far down, among the s bands, which pull its lower mark down to −12.3 eV, and can pull its centre too, which comes out at −4.88 eV, so neither is given as a value.", "Within 1.5 eV of the Fermi level the density of states, per eV and atom and averaged over about 0.1 eV, is highest (1.12) at +1.45 eV. Unaveraged, it is under 0.002, as in a gap or a very light band, from about −1.93 to −1.03 eV."]}, "run_times": {"this_property": ["Our DFT code, r²SCAN+rVV10 single point with density of states (12 atoms, 300 k-points, 1,734-point k-mesh for the density of states): 82 s on 16 vCPUs (AMD EPYC)."]}}